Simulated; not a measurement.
{"material": "LaIr₅ on InGaP₂(001)", "family": "metallic compounds on III–V and II–VI semiconductors", "design": {"semiconductor": "InGaP2", "face": "(001)", "contact": "LaIr5"}, "name": "LaIr₅ on InGaP₂(001)", "semiconductor": "InGaP2", "semiconductor_face": "(001)", "contact": "LaIr5", "contact_structure": "relaxed from COD 1523280", "contact_space_group": "P6/mmm", "spin": "none, so any magnetic order is left out", "terminating_element": null, "segregated_element": null, "method": "Periodic cells of alternating semiconductor and contact, each with two interfaces and its own orientation of the contact, which takes the strain. The learned potential PET-MAD chose each cell's endings and arrangement. Our DFT code then relaxed all but the semiconductor's middle in r²SCAN (PAW, 480 eV). A barrier joins r²SCAN's Fermi level to the bulk's HSE06 band edges through the electrostatic potential in that middle, with spin–orbit coupling in the valence edge. It and the interface energy are means of the cell's two interfaces. The interface energy is against the bulk semiconductor and the strained contact, whose strain energy is the learned potential's, at the chemical potentials given, and against the pure element for any added atoms. A relaxation has settled once its forces are under 0.12 eV/Å and the next step promises under 0.03 eV, or once they are under 0.35 eV/Å and two steps have gained under 0.03 eV.", "check_against_measurements": {"summary": "This method failed its comparison with measurements on such contacts. Against 47 published barriers of cleanly laid contacts on III–V crystals, nearly all pure metals and two on an antimony-covered face, it was 0.30 eV off (root mean square), and 0.19 eV too low on average. The difference between two contacts on one crystal was 0.22 eV off, which is worse than the 0.17 eV of predicting none, though the difference between two semiconductors under one metal did beat that. These compounds, the ordered alloys and interface energies are unchecked. So these values are this method's, and aren't known to be a real contact's.", "properties": {}}, "notes": ["every interface is clean and at 0 K; the search lets the outer 3 to 4 Å of each crystal mix, which for a reactive metal can take up most or all of the contact, as that may be only 11 Å thick", "the search is short and can miss the lowest arrangement, and the barriers have no image lowering or band bending", "the k-mesh is shifted to leave out the zone's centre, so states at a band's very edge aren't sampled; a negative barrier means that the Fermi level lies in the band, and its size is rough", "VASP supplied the band edges' small steps from the k-mesh to the true extrema, and the spin–orbit shift", "InGaP₂ is an ordered crystal, which stands for the alloy with equal parts"], "caution": "Some of these results are doubtful; see the notes after them.", "electron_barrier_eV": 0.67, "hole_barrier_eV": 1.07, "hse06_band_gap_eV": 1.73, "interface_energy_J_per_m2": -0.83, "values_are": "means over the cells", "cells_without_a_result": 0, "barrier_standard_error_eV": 0.07, "barrier_standard_error_is": "from the 0.14 eV by which such a contact's cells usually scatter", "chemical_potentials_against_the_elements_eV": {"In": -0.56, "Ga": -0.56, "P": -0.28, "La": -0.94, "Ir": -0.19}, "cells": [{"contact_face": "(0001)", "contact_strains_percent": [5.7, 1.7], "area_angstrom2": 80.1, "formula": "Ga25In20Ir47La14P51", "electron_barrier_eV": 0.79, "hole_barrier_eV": 0.95, "interface_energy_J_per_m2": -1.21, "rough_electron_barriers_at_the_semiconductors_upper_and_lower_faces_from_the_field_in_its_middle_eV": [0.73, 0.84], "k_mesh": [6, 2, 1], "largest_force_eV_per_angstrom": 0.07, "relaxation_settled": true, "thickest_mixed_layer_angstrom": 2.6, "contact_atoms": 61, "contact_atoms_over_3.6_angstrom_from_the_semiconductors": 34, "structure_from_the_learned_potential": {"lattice_angstrom": [[4.002, 4.002, 0.0], [-12.006, 8.004, 0.0], [-1.017, 1.792, 41.066]], "species": ["Ir", "Ir", "Ir", "Ir", "Ir", "Ir", "Ir", "Ir", "Ir", "La", "La", "La", "P", "P", "Ir", "Ir", "Ir", "Ir", "Ga", "P", "P", "P", "La", "Ga", "Ga", "Ga", "Ga", "P", "P", "P", "P", "P", "In", "In", "In", "In", "In", "P", "P", "P", "P", "P", "Ga", "Ga", "Ga", "Ga", "Ga", "P", "P", "P", "P", "P", "In", "In", "In", "In", "In", "P", "P", "P", "P", "P", "Ga", "Ga", "Ga", "Ga", "Ga", "P", "P", "P", "P", "P", "In", "In", "In", "In", "In", "P", "P", "P", "P", "P", "Ga", "Ga", "Ga", "Ga", "Ga", "P", "P", "P", "P", "P", "In", "In", "In", "In", "In", "P", "P", "P", "P", "P", "Ga", "Ga", "Ga", "Ga", "Ga", "La", "P", "P", "P", "P", "Ir", "Ir", "Ir", "Ir", "P", "P", "La", "La", "La", "Ir", "Ir", "Ir", "Ir", "Ir", "Ir", "Ir", "Ir", "Ir", "La", "La", "La", "Ir", "Ir", "Ir", "Ir", "Ir", "Ir", "Ir", "Ir", "Ir", "Ir", "Ir", "Ir", "Ir", "Ir", "Ir", "La", "La", "La", "Ir", "Ir", "Ir", "Ir", "Ir", "Ir"], "cartesian_positions_angstrom": [[2.725, 3.094, -16.659], [-2.677, 4.44, -16.52], [-5.919, 7.808, -16.185], [-7.98, 5.784, -16.502], [-0.63, 6.434, -15.958], [-5.26, 5.189, -16.454], [0.66, 0.988, -16.118], [-6.711, 10.366, -16.487], [0.002, 3.75, -16.214], [-1.915, 1.706, -14.913], [-3.178, 7.474, -14.751], [-8.734, 8.155, -14.809], [1.495, 2.674, -14.701], [-1.552, 4.699, -14.417], [-5.766, 9.422, -14.125], [-6.149, 6.221, -14.116], [-8.317, 11.245, -14.115], [-3.888, 4.43, -14.06], [-0.251, 6.218, -13.071], [-7.978, 5.905, -12.775], [-7.378, 9.758, -12.602], [-4.571, 6.047, -12.518], [0.256, 3.26, -12.102], [-7.969, 11.889, -11.663], [-7.994, 7.853, -11.344], [-4.008, 8.028, -11.314], [-4.12, 4.097, -11.294], [-2.024, 4.005, -10.259], [-10.048, 8.108, -10.205], [2.184, 4.074, -10.177], [-6.008, 7.985, -10.024], [-2.06, 7.934, -10.005], [-6.05, 10.086, -8.597], [-1.988, 2.069, -8.612], [2.03, 2.084, -8.588], [-2.007, 5.881, -8.554], [-6.002, 5.977, -8.496], [-8.047, 6.013, -7.024], [0.017, 5.987, -7.038], [-3.989, 5.987, -6.991], [-8.01, 10.012, -7.012], [0.008, 2.023, -7.042], [-8.004, 8.004, -5.714], [-4.002, 4.002, -5.714], [-4.002, 8.004, -5.714], [0.0, 0.0, -5.714], [0.0, 4.002, -5.714], [-10.005, 8.004, -4.406], [-2.001, 8.004, -4.406], [-6.003, 8.004, -4.406], [2.001, 4.002, -4.406], [-2.001, 4.002, -4.406], [-6.003, 10.005, -2.857], [-2.001, 6.003, -2.857], [-6.003, 6.003, -2.857], [2.001, 2.001, -2.857], [-2.001, 2.001, -2.857], [-8.004, 6.003, -1.308], [0.0, 6.003, -1.308], [-4.002, 6.003, -1.308], [-8.004, 10.005, -1.308], [0.0, 2.001, -1.308], [-8.004, 8.004, 0.0], [-4.002, 4.002, 0.0], [-4.002, 8.004, 0.0], [0.0, 0.0, 0.0], [0.0, 4.002, 0.0], [-10.005, 8.004, 1.308], [-2.001, 8.004, 1.308], [-6.003, 8.004, 1.308], [2.001, 4.002, 1.308], [-2.001, 4.002, 1.308], [-6.003, 10.005, 2.857], [-2.001, 6.003, 2.857], [-6.003, 6.003, 2.857], [2.001, 2.001, 2.857], [-2.001, 2.001, 2.857], [-8.004, 6.003, 4.406], [0.0, 6.003, 4.406], [-4.002, 6.003, 4.406], [-8.004, 10.005, 4.406], [0.0, 2.001, 4.406], [-8.004, 8.004, 5.714], [-4.002, 4.002, 5.714], [-4.002, 8.004, 5.714], [0.0, 0.0, 5.714], [0.0, 4.002, 5.714], [-10.019, 7.935, 7.003], [-2.0, 8.08, 7.015], [-5.995, 8.006, 7.007], [1.988, 3.975, 7.076], [-1.982, 4.021, 7.009], [-1.979, 6.064, 8.501], [-2.066, 2.043, 8.554], [1.947, 1.886, 8.566], [-6.042, 6.07, 8.623], [-5.954, 9.964, 8.611], [-3.947, 6.16, 10.056], [-8.017, 9.656, 10.057], [-0.037, 6.129, 10.11], [-0.094, 1.641, 10.172], [-8.009, 6.078, 10.244], [-3.899, 4.205, 11.293], [-8.323, 11.506, 11.344], [-3.842, 8.077, 11.443], [-8.083, 7.982, 11.767], [0.965, 2.567, 12.119], [1.625, 5.605, 12.34], [-1.84, 4.721, 12.696], [-10.396, 8.132, 12.6], [-5.773, 7.506, 12.772], [-5.755, 4.148, 12.84], [-0.309, 3.696, 14.015], [-2.335, 6.362, 14.141], [-7.07, 8.689, 14.223], [-5.098, 5.892, 14.197], [-6.529, 10.93, 14.574], [-0.751, 1.539, 14.854], [-4.075, 9.008, 14.777], [-9.59, 10.202, 14.766], [-3.373, 3.472, 15.124], [-11.637, 8.137, 16.294], [-8.93, 7.588, 16.13], [-6.317, 6.941, 16.268], [-1.12, 5.422, 16.281], [-3.713, 6.195, 16.509], [1.488, 4.744, 16.096], [-5.773, 4.206, 16.526], [-0.375, 2.898, 16.66], [-7.013, 9.492, 16.747], [-4.365, 8.71, 18.62], [-3.009, 3.705, 18.735], [-9.689, 10.24, 18.559], [-5.463, 5.973, 18.499], [0.245, 4.792, 18.45], [-10.188, 7.232, 18.441], [-7.584, 7.678, 18.488], [-1.936, 6.435, 18.496], [-1.159, 1.194, 18.407], [-9.018, 7.593, 20.755], [-3.688, 6.224, 20.609], [1.664, 4.914, 20.741], [-5.721, 4.218, 20.405], [-0.277, 2.927, 20.285], [-7.07, 9.553, 20.295], [-6.349, 6.872, 20.781], [-1.02, 5.594, 20.781], [-11.695, 8.233, 20.424], [-4.342, 8.909, 22.529], [-3.001, 3.54, 22.532], [-9.662, 10.271, 22.435], [-5.324, 5.443, 22.712], [-0.025, 4.133, 22.662], [-10.684, 6.877, 22.591], [-7.36, 8.338, 22.653], [-2.022, 6.959, 22.742], [-0.599, 1.602, 22.566]]}, "structure_relaxed_in_r2scan": {"lattice_angstrom": [[4.002, 4.002, 0.0], [-12.006, 8.004, 0.0], [-0.991, 1.759, 41.023]], "species": ["Ir", "Ir", "Ir", "Ir", "Ir", "Ir", "Ir", "Ir", "Ir", "La", "La", "La", "P", "P", "Ir", "Ir", "Ir", "Ir", "Ga", "P", "P", "P", "La", "Ga", "Ga", "Ga", "Ga", "P", "P", "P", "P", "P", "In", "In", "In", "In", "In", "P", "P", "P", "P", "P", "Ga", "Ga", "Ga", "Ga", "Ga", "P", "P", "P", "P", "P", "In", "In", "In", "In", "In", "P", "P", "P", "P", "P", "Ga", "Ga", "Ga", "Ga", "Ga", "P", "P", "P", "P", "P", "In", "In", "In", "In", "In", "P", "P", "P", "P", "P", "Ga", "Ga", "Ga", "Ga", "Ga", "P", "P", "P", "P", "P", "In", "In", "In", "In", "In", "P", "P", "P", "P", "P", "Ga", "Ga", "Ga", "Ga", "Ga", "La", "P", "P", "P", "P", "Ir", "Ir", "Ir", "Ir", "P", "P", "La", "La", "La", "Ir", "Ir", "Ir", "Ir", "Ir", "Ir", "Ir", "Ir", "Ir", "La", "La", "La", "Ir", "Ir", "Ir", "Ir", "Ir", "Ir", "Ir", "Ir", "Ir", "Ir", "Ir", "Ir", "Ir", "Ir", "Ir", "La", "La", "La", "Ir", "Ir", "Ir", "Ir", "Ir", "Ir"], "cartesian_positions_angstrom": [[2.745, 3.12, -16.673], [-2.671, 4.5, -16.542], [-5.916, 7.818, -16.134], [-8.0, 5.784, -16.528], [-0.658, 6.503, -15.978], [-5.218, 5.256, -16.427], [0.691, 0.987, -16.127], [-6.697, 10.397, -16.457], [-0.02, 3.777, -16.199], [-1.947, 1.704, -14.877], [-3.183, 7.455, -14.709], [-8.689, 8.205, -14.718], [1.507, 2.674, -14.75], [-1.485, 4.733, -14.492], [-5.766, 9.52, -14.154], [-6.168, 6.166, -14.124], [-8.297, 11.256, -14.164], [-3.814, 4.376, -14.08], [-0.244, 6.204, -12.975], [-7.982, 5.906, -12.754], [-7.357, 9.815, -12.566], [-4.563, 6.008, -12.544], [0.225, 3.228, -12.11], [-7.949, 11.894, -11.655], [-7.991, 7.861, -11.352], [-4.028, 8.019, -11.321], [-4.116, 4.119, -11.285], [-2.011, 4.018, -10.259], [-10.024, 8.102, -10.18], [2.158, 4.056, -10.199], [-6.018, 7.98, -10.04], [-2.073, 7.932, -10.008], [-6.042, 10.08, -8.604], [-1.991, 2.056, -8.632], [2.026, 2.088, -8.586], [-1.995, 5.882, -8.547], [-6.008, 5.972, -8.504], [-8.043, 6.01, -7.019], [0.026, 5.989, -7.033], [-3.991, 5.988, -6.996], [-8.005, 10.011, -7.013], [0.002, 2.018, -7.04], [-8.004, 8.004, -5.714], [-4.002, 4.002, -5.714], [-4.002, 8.004, -5.714], [0.0, 0.0, -5.714], [0.0, 4.002, -5.714], [-10.005, 8.004, -4.406], [-2.001, 8.004, -4.406], [-6.003, 8.004, -4.406], [2.001, 4.002, -4.406], [-2.001, 4.002, -4.406], [-6.003, 10.005, -2.857], [-2.001, 6.003, -2.857], [-6.003, 6.003, -2.857], [2.001, 2.001, -2.857], [-2.001, 2.001, -2.857], [-8.004, 6.003, -1.308], [0.0, 6.003, -1.308], [-4.002, 6.003, -1.308], [-8.004, 10.005, -1.308], [0.0, 2.001, -1.308], [-8.004, 8.004, 0.0], [-4.002, 4.002, 0.0], [-4.002, 8.004, 0.0], [0.0, 0.0, 0.0], [0.0, 4.002, 0.0], [-10.005, 8.004, 1.308], [-2.001, 8.004, 1.308], [-6.003, 8.004, 1.308], [2.001, 4.002, 1.308], [-2.001, 4.002, 1.308], [-6.003, 10.005, 2.857], [-2.001, 6.003, 2.857], [-6.003, 6.003, 2.857], [2.001, 2.001, 2.857], [-2.001, 2.001, 2.857], [-8.004, 6.003, 4.406], [0.0, 6.003, 4.406], [-4.002, 6.003, 4.406], [-8.004, 10.005, 4.406], [0.0, 2.001, 4.406], [-8.004, 8.004, 5.714], [-4.002, 4.002, 5.714], [-4.002, 8.004, 5.714], [0.0, 0.0, 5.714], [0.0, 4.002, 5.714], [-10.02, 7.935, 6.997], [-1.999, 8.085, 7.014], [-5.995, 8.01, 7.007], [1.986, 3.978, 7.082], [-1.981, 4.03, 7.012], [-1.962, 6.073, 8.503], [-2.046, 2.055, 8.575], [1.959, 1.878, 8.571], [-6.039, 6.073, 8.626], [-5.96, 9.968, 8.61], [-3.935, 6.182, 10.047], [-8.011, 9.643, 10.054], [-0.038, 6.142, 10.128], [-0.069, 1.63, 10.189], [-8.011, 6.08, 10.228], [-3.91, 4.242, 11.292], [-8.326, 11.496, 11.354], [-3.832, 8.088, 11.436], [-8.066, 7.978, 11.777], [0.998, 2.569, 12.105], [1.647, 5.625, 12.332], [-1.757, 4.724, 12.674], [-10.39, 8.12, 12.617], [-5.796, 7.524, 12.704], [-5.751, 4.174, 12.845], [-0.236, 3.689, 14.023], [-2.203, 6.357, 14.156], [-7.056, 8.662, 14.263], [-5.15, 5.934, 14.202], [-6.489, 10.901, 14.591], [-0.719, 1.488, 14.844], [-4.039, 8.925, 14.757], [-9.566, 10.162, 14.787], [-3.335, 3.517, 15.021], [-11.603, 8.107, 16.329], [-8.871, 7.527, 16.097], [-6.272, 6.927, 16.318], [-1.104, 5.394, 16.293], [-3.681, 6.185, 16.488], [1.486, 4.757, 16.07], [-5.708, 4.185, 16.54], [-0.37, 2.887, 16.638], [-6.959, 9.478, 16.786], [-4.262, 8.68, 18.569], [-3.03, 3.706, 18.671], [-9.645, 10.224, 18.56], [-5.399, 5.976, 18.504], [0.332, 4.737, 18.447], [-10.132, 7.251, 18.453], [-7.592, 7.656, 18.512], [-1.915, 6.409, 18.482], [-1.13, 1.18, 18.402], [-8.982, 7.571, 20.776], [-3.642, 6.22, 20.633], [1.695, 4.884, 20.738], [-5.679, 4.193, 20.382], [-0.269, 2.902, 20.231], [-6.998, 9.547, 20.261], [-6.281, 6.879, 20.765], [-1.004, 5.543, 20.732], [-11.657, 8.197, 20.416], [-4.31, 8.902, 22.5], [-2.959, 3.54, 22.463], [-9.624, 10.231, 22.466], [-5.309, 5.408, 22.681], [0.023, 4.105, 22.614], [-10.705, 6.864, 22.568], [-7.302, 8.334, 22.638], [-1.967, 6.943, 22.679], [-0.546, 1.617, 22.519]]}}, {"contact_face": "(11-20)", "contact_strains_percent": [4.0, -3.5], "area_angstrom2": 80.1, "formula": "Ga25In20Ir54La14P52", "electron_barrier_eV": 0.53, "hole_barrier_eV": 1.2, "interface_energy_J_per_m2": -0.73, "rough_electron_barriers_at_the_semiconductors_upper_and_lower_faces_from_the_field_in_its_middle_eV": [0.34, 0.72], "depth_of_the_deepest_atom_whose_bonding_differs_from_the_bulks_angstrom": 4.2, "k_mesh": [4, 4, 1], "largest_force_eV_per_angstrom": 0.162, "relaxation_settled": true, "thickest_mixed_layer_angstrom": 3.6, "contact_atoms": 68, "contact_atoms_over_3.6_angstrom_from_the_semiconductors": 39, "structure_from_the_learned_potential": {"lattice_angstrom": [[4.002, 8.004, 0.0], [-8.004, 4.002, 0.0], [-0.674, 0.949, 42.607]], "species": ["Ir", "Ir", "Ir", "Ir", "La", "Ir", "Ir", "La", "Ir", "Ir", "Ir", "Ir", "P", "P", "La", "La", "Ir", "Ir", "Ir", "P", "P", "P", "Ir", "Ir", "Ga", "Ga", "P", "Ga", "La", "Ga", "Ga", "P", "P", "P", "P", "P", "In", "In", "In", "In", "In", "P", "P", "P", "P", "P", "Ga", "Ga", "Ga", "Ga", "Ga", "P", "P", "P", "P", "P", "In", "In", "In", "In", "In", "P", "P", "P", "P", "P", "Ga", "Ga", "Ga", "Ga", "Ga", "P", "P", "P", "P", "P", "In", "In", "In", "In", "In", "P", "P", "P", "P", "P", "Ga", "Ga", "Ga", "Ga", "Ga", "P", "P", "P", "P", "P", "In", "In", "In", "In", "In", "P", "P", "P", "P", "P", "Ga", "Ga", "Ga", "La", "Ga", "Ga", "P", "Ir", "P", "Ir", "P", "P", "Ir", "P", "Ir", "Ir", "La", "La", "P", "Ir", "Ir", "Ir", "Ir", "La", "Ir", "Ir", "Ir", "Ir", "Ir", "La", "Ir", "Ir", "Ir", "Ir", "Ir", "Ir", "Ir", "Ir", "Ir", "La", "La", "Ir", "Ir", "Ir", "Ir", "Ir", "Ir", "Ir", "Ir", "Ir", "Ir", "La", "La", "Ir", "Ir", "Ir", "Ir", "Ir", "Ir"], "cartesian_positions_angstrom": [[-1.412, 10.462, -17.441], [1.93, 3.788, -17.061], [-3.681, 6.66, -17.173], [3.578, 7.931, -17.214], [-1.033, 5.324, -17.253], [-5.938, 5.058, -17.28], [-3.85, 9.356, -17.221], [-2.747, 1.614, -16.975], [1.848, 6.182, -15.855], [-3.777, 4.288, -15.884], [0.155, 2.097, -15.722], [-1.828, 8.253, -15.843], [0.748, 4.194, -15.156], [0.173, 7.398, -15.04], [-6.461, 3.277, -14.788], [-4.59, 6.8, -14.473], [2.954, 8.119, -14.513], [-1.448, 3.987, -14.218], [-0.177, 9.319, -13.678], [-3.717, 3.652, -13.664], [-2.5, 8.683, -13.63], [-1.963, 1.864, -13.504], [-1.288, 6.728, -13.432], [1.02, 5.011, -13.126], [2.721, 6.808, -12.449], [-1.045, 4.897, -11.859], [-5.289, 8.437, -11.702], [-3.289, 7.073, -11.65], [0.226, 2.042, -11.774], [-0.119, 8.023, -11.522], [-4.188, 4.632, -11.445], [2.002, 7.982, -10.374], [-6.155, 4.048, -10.298], [-2.262, 3.985, -10.143], [-1.921, 7.982, -9.983], [1.578, 3.993, -9.899], [-2.036, 10.11, -8.634], [1.984, 6.116, -8.592], [-1.989, 1.903, -8.617], [-5.914, 5.92, -8.546], [-1.943, 5.948, -8.491], [-0.011, 10.008, -7.074], [-3.971, 5.987, -6.987], [-4.006, 10.03, -7.045], [0.015, 1.988, -7.046], [0.04, 6.008, -6.975], [-4.002, 4.002, -5.714], [-4.002, 8.004, -5.714], [0.0, 0.0, -5.714], [0.0, 4.002, -5.714], [0.0, 8.004, -5.714], [-6.003, 4.002, -4.406], [2.001, 4.002, -4.406], [2.001, 8.004, -4.406], [-2.001, 4.002, -4.406], [-2.001, 8.004, -4.406], [-2.001, 10.005, -2.857], [-6.003, 6.003, -2.857], [2.001, 6.003, -2.857], [-2.001, 2.001, -2.857], [-2.001, 6.003, -2.857], [0.0, 10.005, -1.308], [-4.002, 6.003, -1.308], [-4.002, 10.005, -1.308], [0.0, 2.001, -1.308], [0.0, 6.003, -1.308], [-4.002, 4.002, 0.0], [-4.002, 8.004, 0.0], [0.0, 0.0, 0.0], [0.0, 4.002, 0.0], [0.0, 8.004, 0.0], [-6.003, 4.002, 1.308], [2.001, 4.002, 1.308], [2.001, 8.004, 1.308], [-2.001, 4.002, 1.308], [-2.001, 8.004, 1.308], [-2.001, 10.005, 2.857], [-6.003, 6.003, 2.857], [2.001, 6.003, 2.857], [-2.001, 2.001, 2.857], [-2.001, 6.003, 2.857], [0.0, 10.005, 4.406], [-4.002, 6.003, 4.406], [-4.002, 10.005, 4.406], [0.0, 2.001, 4.406], [0.0, 6.003, 4.406], [-4.002, 4.002, 5.714], [-4.002, 8.004, 5.714], [0.0, 0.0, 5.714], [0.0, 4.002, 5.714], [0.0, 8.004, 5.714], [-5.976, 3.982, 7.043], [2.003, 4.017, 7.054], [1.998, 7.957, 7.038], [-2.036, 4.036, 7.014], [-1.984, 7.971, 7.003], [-2.147, 2.009, 8.487], [-1.96, 9.941, 8.553], [-5.982, 6.006, 8.569], [-2.079, 6.014, 8.596], [2.088, 5.991, 8.664], [-0.136, 2.154, 10.054], [-0.034, 6.204, 10.092], [-3.855, 9.917, 10.163], [-4.038, 5.924, 10.308], [-3.824, 1.965, 10.644], [-0.422, 4.211, 11.248], [-1.709, 0.966, 11.532], [-3.537, 7.993, 11.564], [-6.557, 4.109, 11.668], [-3.028, 4.154, 11.674], [-0.896, 7.873, 11.675], [1.486, 4.037, 12.69], [2.893, 7.82, 13.545], [-2.365, 9.594, 13.66], [-4.581, 8.796, 13.721], [-4.426, 4.737, 13.743], [0.701, 7.1, 13.739], [-5.986, 6.386, 14.121], [-0.092, 1.614, 14.481], [-6.494, 3.771, 14.618], [0.777, 4.938, 14.655], [-2.107, 6.551, 14.529], [-3.441, 1.996, 14.895], [-4.436, 10.438, 15.346], [-0.589, 3.138, 15.998], [-2.583, 9.266, 16.013], [-4.481, 4.931, 16.057], [1.524, 7.178, 16.016], [-5.503, 8.028, 17.194], [-0.286, 5.548, 17.087], [-0.501, 8.272, 17.373], [-2.53, 4.054, 17.464], [-2.125, 1.432, 17.5], [-2.763, 6.779, 17.263], [-7.432, 4.409, 17.468], [-4.967, 2.836, 17.608], [-4.44, 5.333, 18.711], [-2.677, 8.991, 18.704], [-0.382, 3.307, 18.693], [1.439, 6.974, 18.65], [-6.6, 5.99, 20.144], [-4.454, 10.354, 20.028], [-6.034, 3.393, 19.932], [-4.273, 7.51, 20.252], [-3.497, 2.07, 20.16], [-1.382, 6.156, 19.894], [-0.966, 0.88, 19.977], [1.428, 4.691, 20.019], [-0.482, 3.251, 21.41], [1.436, 7.082, 21.407], [-4.51, 5.068, 21.35], [-2.513, 9.211, 21.374], [-2.609, 3.983, 22.703], [-0.475, 8.32, 22.77], [-2.143, 1.435, 22.976], [-0.482, 5.613, 22.728], [-7.61, 4.157, 22.685], [-5.643, 8.228, 22.806], [-4.98, 2.879, 22.846], [-2.811, 6.797, 22.436], [-4.46, 5.361, 24.012], [-2.65, 9.035, 24.039], [-0.536, 3.325, 24.143], [1.301, 7.044, 24.113]]}, "structure_relaxed_in_r2scan": {"lattice_angstrom": [[4.002, 8.004, 0.0], [-8.004, 4.002, 0.0], [-0.595, 0.985, 42.716]], "species": ["Ir", "Ir", "Ir", "Ir", "La", "Ir", "Ir", "La", "Ir", "Ir", "Ir", "Ir", "P", "P", "La", "La", "Ir", "Ir", "Ir", "P", "P", "P", "Ir", "Ir", "Ga", "Ga", "P", "Ga", "La", "Ga", "Ga", "P", "P", "P", "P", "P", "In", "In", "In", "In", "In", "P", "P", "P", "P", "P", "Ga", "Ga", "Ga", "Ga", "Ga", "P", "P", "P", "P", "P", "In", "In", "In", "In", "In", "P", "P", "P", "P", "P", "Ga", "Ga", "Ga", "Ga", "Ga", "P", "P", "P", "P", "P", "In", "In", "In", "In", "In", "P", "P", "P", "P", "P", "Ga", "Ga", "Ga", "Ga", "Ga", "P", "P", "P", "P", "P", "In", "In", "In", "In", "In", "P", "P", "P", "P", "P", "Ga", "Ga", "Ga", "La", "Ga", "Ga", "P", "Ir", "P", "Ir", "P", "P", "Ir", "P", "Ir", "Ir", "La", "La", "P", "Ir", "Ir", "Ir", "Ir", "La", "Ir", "Ir", "Ir", "Ir", "Ir", "La", "Ir", "Ir", "Ir", "Ir", "Ir", "Ir", "Ir", "Ir", "Ir", "La", "La", "Ir", "Ir", "Ir", "Ir", "Ir", "Ir", "Ir", "Ir", "Ir", "Ir", "La", "La", "Ir", "Ir", "Ir", "Ir", "Ir", "Ir"], "cartesian_positions_angstrom": [[-1.492, 10.466, -17.407], [1.845, 3.766, -17.128], [-3.77, 6.632, -17.256], [3.472, 7.908, -17.253], [-1.104, 5.278, -17.194], [-5.984, 5.082, -17.352], [-3.908, 9.292, -17.316], [-2.899, 1.426, -17.179], [1.782, 6.125, -15.932], [-3.856, 4.231, -15.962], [0.014, 2.098, -15.835], [-1.833, 8.2, -15.891], [0.706, 4.141, -15.178], [0.176, 7.39, -15.014], [-6.604, 3.246, -14.854], [-4.536, 6.823, -14.534], [2.745, 8.168, -14.588], [-1.485, 4.033, -14.258], [-0.18, 9.308, -13.644], [-3.747, 3.616, -13.763], [-2.459, 8.68, -13.642], [-1.962, 1.932, -13.412], [-1.276, 6.72, -13.4], [0.993, 4.915, -13.139], [2.64, 6.797, -12.542], [-1.066, 4.909, -11.855], [-5.283, 8.448, -11.717], [-3.295, 7.045, -11.662], [0.235, 2.071, -11.701], [-0.149, 8.104, -11.475], [-4.211, 4.596, -11.482], [2.001, 7.977, -10.382], [-6.172, 4.03, -10.282], [-2.275, 3.974, -10.151], [-1.962, 7.983, -9.97], [1.601, 3.997, -9.894], [-2.055, 10.105, -8.62], [1.985, 6.128, -8.605], [-2.007, 1.895, -8.618], [-5.895, 5.912, -8.552], [-1.94, 5.938, -8.509], [-0.02, 10.007, -7.059], [-3.953, 5.988, -6.978], [-4.023, 10.029, -7.028], [0.018, 1.989, -7.051], [0.04, 6.005, -6.976], [-4.002, 4.002, -5.714], [-4.002, 8.004, -5.714], [0.0, 0.0, -5.714], [0.0, 4.002, -5.714], [0.0, 8.004, -5.714], [-6.003, 4.002, -4.406], [2.001, 4.002, -4.406], [2.001, 8.004, -4.406], [-2.001, 4.002, -4.406], [-2.001, 8.004, -4.406], [-2.001, 10.005, -2.857], [-6.003, 6.003, -2.857], [2.001, 6.003, -2.857], [-2.001, 2.001, -2.857], [-2.001, 6.003, -2.857], [0.0, 10.005, -1.308], [-4.002, 6.003, -1.308], [-4.002, 10.005, -1.308], [0.0, 2.001, -1.308], [0.0, 6.003, -1.308], [-4.002, 4.002, 0.0], [-4.002, 8.004, 0.0], [0.0, 0.0, 0.0], [0.0, 4.002, 0.0], [0.0, 8.004, 0.0], [-6.003, 4.002, 1.308], [2.001, 4.002, 1.308], [2.001, 8.004, 1.308], [-2.001, 4.002, 1.308], [-2.001, 8.004, 1.308], [-2.001, 10.005, 2.857], [-6.003, 6.003, 2.857], [2.001, 6.003, 2.857], [-2.001, 2.001, 2.857], [-2.001, 6.003, 2.857], [0.0, 10.005, 4.406], [-4.002, 6.003, 4.406], [-4.002, 10.005, 4.406], [0.0, 2.001, 4.406], [0.0, 6.003, 4.406], [-4.002, 4.002, 5.714], [-4.002, 8.004, 5.714], [0.0, 0.0, 5.714], [0.0, 4.002, 5.714], [0.0, 8.004, 5.714], [-5.978, 3.989, 7.043], [2.007, 4.032, 7.042], [1.996, 7.969, 7.035], [-2.034, 4.032, 7.014], [-1.988, 7.977, 6.994], [-2.132, 2.006, 8.508], [-1.982, 9.944, 8.555], [-5.97, 6.024, 8.568], [-2.058, 6.019, 8.597], [2.084, 5.997, 8.671], [-0.11, 2.159, 10.042], [-0.028, 6.217, 10.092], [-3.87, 9.959, 10.175], [-4.027, 5.948, 10.273], [-3.835, 1.968, 10.62], [-0.437, 4.218, 11.236], [-1.724, 1.031, 11.58], [-3.556, 7.998, 11.529], [-6.55, 4.131, 11.706], [-3.043, 4.168, 11.665], [-0.9, 7.883, 11.704], [1.422, 4.039, 12.724], [2.876, 7.904, 13.58], [-2.368, 9.559, 13.722], [-4.608, 8.773, 13.699], [-4.4, 4.655, 13.781], [0.728, 7.058, 13.756], [-5.916, 6.351, 14.049], [0.026, 1.598, 14.596], [-6.494, 3.758, 14.643], [0.783, 4.891, 14.746], [-2.121, 6.557, 14.567], [-3.395, 2.036, 15.016], [-4.47, 10.422, 15.301], [-0.56, 3.118, 16.085], [-2.621, 9.256, 16.081], [-4.495, 5.026, 16.111], [1.509, 7.186, 16.052], [-5.509, 8.032, 17.179], [-0.329, 5.548, 17.135], [-0.502, 8.278, 17.456], [-2.543, 4.053, 17.504], [-2.086, 1.398, 17.592], [-2.744, 6.763, 17.329], [-7.512, 4.268, 17.575], [-4.988, 2.865, 17.571], [-4.513, 5.271, 18.711], [-2.616, 9.055, 18.746], [-0.434, 3.27, 18.757], [1.428, 6.969, 18.68], [-6.625, 5.949, 20.158], [-4.46, 10.358, 20.171], [-5.958, 3.366, 20.14], [-4.419, 7.599, 20.022], [-3.544, 2.113, 20.156], [-1.488, 6.166, 20.017], [-1.128, 0.939, 20.195], [1.36, 4.708, 20.052], [-0.455, 3.297, 21.45], [1.427, 7.011, 21.483], [-4.427, 5.293, 21.403], [-2.608, 9.035, 21.439], [-2.624, 3.935, 22.742], [-0.434, 8.367, 22.83], [-1.963, 1.346, 22.827], [-0.442, 5.582, 22.837], [-7.515, 4.203, 22.785], [-5.543, 8.172, 22.782], [-5.094, 2.938, 22.678], [-2.654, 6.739, 22.756], [-4.473, 5.278, 24.074], [-2.58, 9.098, 24.112], [-0.54, 3.279, 24.199], [1.391, 7.019, 24.114]]}}, {"contact_face": "(10-10)", "contact_strains_percent": [5.7, -1.4], "area_angstrom2": 96.1, "formula": "Ga30In24Ir64La19P57", "electron_barrier_eV": 0.66, "hole_barrier_eV": 1.07, "interface_energy_J_per_m2": -0.7, "rough_electron_barriers_at_the_semiconductors_upper_and_lower_faces_from_the_field_in_its_middle_eV": [0.79, 0.53], "k_mesh": [6, 2, 1], "largest_force_eV_per_angstrom": 0.165, "relaxation_settled": true, "thickest_mixed_layer_angstrom": 2.2, "contact_atoms": 83, "contact_atoms_over_3.6_angstrom_from_the_semiconductors": 60, "structure_from_the_learned_potential": {"lattice_angstrom": [[4.002, 4.002, 0.0], [-12.006, 12.006, 0.0], [-1.556, -0.4, 42.491]], "species": ["Ir", "Ir", "Ir", "Ir", "Ir", "Ir", "Ir", "Ir", "Ir", "Ir", "Ir", "Ir", "Ir", "Ir", "Ir", "Ir", "La", "La", "La", "La", "Ir", "Ir", "Ir", "Ir", "P", "P", "P", "P", "P", "Ga", "P", "La", "Ga", "Ga", "La", "Ga", "Ga", "Ga", "P", "P", "P", "P", "P", "P", "In", "In", "In", "In", "In", "In", "P", "P", "P", "P", "P", "P", "Ga", "Ga", "Ga", "Ga", "Ga", "Ga", "P", "P", "P", "P", "P", "P", "In", "In", "In", "In", "In", "In", "P", "P", "P", "P", "P", "P", "Ga", "Ga", "Ga", "Ga", "Ga", "Ga", "P", "P", "P", "P", "P", "P", "In", "In", "In", "In", "In", "In", "P", "P", "P", "P", "P", "P", "Ga", "Ga", "Ga", "Ga", "Ga", "Ga", "P", "P", "P", "P", "P", "P", "In", "In", "In", "In", "In", "In", "P", "P", "P", "P", "P", "P", "Ga", "Ga", "Ga", "Ga", "Ga", "Ga", "P", "P", "P", "La", "Ir", "Ir", "Ir", "Ir", "La", "La", "La", "La", "Ir", "Ir", "Ir", "Ir", "Ir", "Ir", "Ir", "Ir", "Ir", "Ir", "Ir", "Ir", "Ir", "Ir", "Ir", "Ir", "La", "La", "La", "La", "Ir", "Ir", "Ir", "Ir", "Ir", "Ir", "Ir", "Ir", "Ir", "Ir", "Ir", "Ir", "Ir", "Ir", "Ir", "Ir", "Ir", "Ir", "Ir", "Ir", "La", "La", "La", "La", "Ir", "Ir", "Ir", "Ir"], "cartesian_positions_angstrom": [[-8.065, 9.117, -17.953], [-11.448, 11.749, -17.948], [-1.949, 3.253, -17.872], [-5.415, 5.806, -17.833], [-6.793, 13.193, -17.366], [-8.886, 11.586, -17.289], [-3.934, 10.588, -17.218], [0.431, 2.37, -17.191], [-0.483, 7.394, -17.074], [-5.534, 8.354, -17.084], [-2.861, 5.636, -17.069], [2.2, 4.732, -17.039], [-2.953, 8.18, -16.581], [-9.04, 14.215, -16.573], [-0.341, 4.86, -16.45], [-6.518, 10.648, -16.387], [-8.916, 8.964, -15.182], [-11.272, 12.233, -15.084], [-2.326, 3.274, -14.948], [-5.2, 6.117, -14.91], [-4.422, 9.543, -14.821], [-8.042, 12.346, -14.892], [1.251, 3.371, -14.795], [-1.65, 6.62, -14.764], [-9.053, 14.168, -13.869], [-3.19, 7.948, -13.687], [-3.6, 11.159, -13.306], [-8.972, 11.196, -13.144], [-0.09, 2.448, -12.997], [1.887, 4.939, -12.961], [-0.307, 6.266, -12.847], [-6.278, 9.892, -12.688], [-10.401, 12.994, -12.061], [-3.834, 6.936, -11.592], [-7.418, 13.855, -11.664], [-4.119, 4.279, -11.432], [-0.326, 4.226, -11.359], [-3.819, 11.418, -11.063], [1.95, 4.047, -10.482], [-5.745, 7.961, -10.223], [-2.094, 7.901, -10.165], [-5.885, 11.857, -10.153], [-9.67, 12.119, -10.035], [-2.197, 4.007, -10.032], [1.986, 5.898, -8.676], [-2.013, 9.911, -8.596], [1.906, 2.096, -8.596], [-1.981, 6.002, -8.494], [-5.973, 9.905, -8.525], [-5.964, 13.986, -8.543], [-3.983, 10.008, -7.006], [-7.984, 9.991, -7.017], [0.043, 5.983, -7.018], [-4.03, 6.0, -7.015], [-8.029, 14.036, -7.063], [-0.058, 2.01, -7.039], [-8.004, 8.004, -5.714], [-8.004, 12.006, -5.714], [-4.002, 4.002, -5.714], [-4.002, 8.004, -5.714], [0.0, 0.0, -5.714], [0.0, 4.002, -5.714], [-6.003, 12.006, -4.406], [-10.005, 12.006, -4.406], [-2.001, 8.004, -4.406], [-6.003, 8.004, -4.406], [2.001, 4.002, -4.406], [-2.001, 4.002, -4.406], [-6.003, 10.005, -2.857], [-10.005, 10.005, -2.857], [-2.001, 6.003, -2.857], [-6.003, 6.003, -2.857], [-10.005, 14.007, -2.857], [-2.001, 2.001, -2.857], [-4.002, 10.005, -1.308], [-8.004, 10.005, -1.308], [0.0, 6.003, -1.308], [-4.002, 6.003, -1.308], [-8.004, 14.007, -1.308], [0.0, 2.001, -1.308], [-8.004, 8.004, 0.0], [-8.004, 12.006, 0.0], [-4.002, 4.002, 0.0], [-4.002, 8.004, 0.0], [0.0, 0.0, 0.0], [0.0, 4.002, 0.0], [-6.003, 12.006, 1.308], [-10.005, 12.006, 1.308], [-2.001, 8.004, 1.308], [-6.003, 8.004, 1.308], [2.001, 4.002, 1.308], [-2.001, 4.002, 1.308], [-6.003, 10.005, 2.857], [-10.005, 10.005, 2.857], [-2.001, 6.003, 2.857], [-6.003, 6.003, 2.857], [-10.005, 14.007, 2.857], [-2.001, 2.001, 2.857], [-4.002, 10.005, 4.406], [-8.004, 10.005, 4.406], [0.0, 6.003, 4.406], [-4.002, 6.003, 4.406], [-8.004, 14.007, 4.406], [0.0, 2.001, 4.406], [-8.004, 8.004, 5.714], [-8.004, 12.006, 5.714], [-4.002, 4.002, 5.714], [-4.002, 8.004, 5.714], [0.0, 0.0, 5.714], [0.0, 4.002, 5.714], [-5.995, 12.018, 7.001], [-10.0, 11.939, 7.037], [-1.977, 7.944, 7.034], [-5.993, 8.046, 7.051], [1.972, 4.026, 6.974], [-2.011, 4.021, 7.039], [1.976, 2.015, 8.454], [1.89, 5.996, 8.532], [-5.921, 5.975, 8.513], [-2.01, 5.98, 8.662], [-6.084, 10.094, 8.621], [-9.896, 9.928, 8.659], [-8.051, 13.964, 9.981], [-3.944, 10.086, 9.991], [-0.084, 1.911, 10.008], [-3.992, 6.002, 10.252], [0.007, 5.954, 10.303], [-7.96, 10.031, 10.386], [-11.432, 11.893, 11.21], [-4.586, 8.208, 11.268], [0.014, 3.773, 11.4], [-7.271, 7.844, 11.486], [-8.696, 12.206, 11.497], [-0.24, 8.055, 11.636], [2.955, 3.003, 13.026], [-3.074, 9.092, 13.119], [-5.588, 12.84, 13.164], [1.976, 5.845, 13.194], [0.718, 3.346, 13.669], [-7.739, 13.244, 13.69], [-4.126, 11.12, 13.769], [-1.084, 8.125, 13.875], [-7.132, 10.249, 13.878], [-1.831, 5.207, 14.034], [-5.051, 7.15, 14.176], [-10.552, 12.434, 14.223], [2.927, 3.183, 15.322], [-3.088, 9.239, 15.462], [-5.612, 12.79, 15.456], [0.504, 6.778, 15.617], [0.675, 4.264, 16.159], [-1.032, 1.909, 16.013], [-7.14, 7.882, 16.23], [-5.349, 10.217, 16.259], [-4.474, 5.157, 16.347], [-2.118, 7.0, 16.3], [-8.192, 12.897, 16.376], [-10.597, 10.938, 16.592], [-8.014, 10.332, 16.818], [-1.915, 4.387, 16.788], [-4.61, 7.734, 17.166], [1.39, 1.699, 17.11], [-2.662, 9.769, 18.541], [-5.926, 12.424, 18.554], [3.206, 3.837, 18.461], [0.106, 6.511, 18.564], [-3.148, 5.957, 18.516], [-6.411, 9.172, 18.485], [-9.218, 11.955, 18.544], [-0.298, 3.24, 18.437], [-4.542, 7.785, 19.942], [-8.028, 10.322, 20.18], [1.414, 1.758, 19.907], [-1.983, 4.344, 20.18], [-2.103, 6.942, 20.798], [-5.419, 10.189, 20.79], [-8.168, 12.907, 20.778], [0.592, 4.247, 20.748], [-4.429, 5.247, 20.771], [-7.064, 7.926, 20.81], [-10.507, 11.19, 20.742], [-1.114, 1.908, 20.738], [-2.997, 9.339, 21.46], [-5.591, 12.741, 21.498], [2.964, 3.31, 21.444], [0.451, 6.801, 21.532], [-4.879, 7.405, 23.03], [-7.602, 10.586, 23.079], [1.054, 1.396, 22.961], [-1.565, 4.757, 23.105], [-1.274, 8.116, 23.085], [-4.226, 11.049, 23.054], [-7.306, 14.023, 23.019], [1.712, 5.044, 23.038]]}, "structure_relaxed_in_r2scan": {"lattice_angstrom": [[4.002, 4.002, 0.0], [-12.006, 12.006, 0.0], [-1.674, -0.483, 42.625]], "species": ["Ir", "Ir", "Ir", "Ir", "Ir", "Ir", "Ir", "Ir", "Ir", "Ir", "Ir", "Ir", "Ir", "Ir", "Ir", "Ir", "La", "La", "La", "La", "Ir", "Ir", "Ir", "Ir", "P", "P", "P", "P", "P", "Ga", "P", "La", "Ga", "Ga", "La", "Ga", "Ga", "Ga", "P", "P", "P", "P", "P", "P", "In", "In", "In", "In", "In", "In", "P", "P", "P", "P", "P", "P", "Ga", "Ga", "Ga", "Ga", "Ga", "Ga", "P", "P", "P", "P", "P", "P", "In", "In", "In", "In", "In", "In", "P", "P", "P", "P", "P", "P", "Ga", "Ga", "Ga", "Ga", "Ga", "Ga", "P", "P", "P", "P", "P", "P", "In", "In", "In", "In", "In", "In", "P", "P", "P", "P", "P", "P", "Ga", "Ga", "Ga", "Ga", "Ga", "Ga", "P", "P", "P", "P", "P", "P", "In", "In", "In", "In", "In", "In", "P", "P", "P", "P", "P", "P", "Ga", "Ga", "Ga", "Ga", "Ga", "Ga", "P", "P", "P", "La", "Ir", "Ir", "Ir", "Ir", "La", "La", "La", "La", "Ir", "Ir", "Ir", "Ir", "Ir", "Ir", "Ir", "Ir", "Ir", "Ir", "Ir", "Ir", "Ir", "Ir", "Ir", "Ir", "La", "La", "La", "La", "Ir", "Ir", "Ir", "Ir", "Ir", "Ir", "Ir", "Ir", "Ir", "Ir", "Ir", "Ir", "Ir", "Ir", "Ir", "Ir", "Ir", "Ir", "Ir", "Ir", "La", "La", "La", "La", "Ir", "Ir", "Ir", "Ir"], "cartesian_positions_angstrom": [[-7.992, 9.213, -17.929], [-11.419, 11.779, -17.962], [-1.925, 3.293, -17.944], [-5.445, 5.808, -17.879], [-6.707, 13.296, -17.318], [-8.808, 11.655, -17.341], [-3.891, 10.643, -17.238], [0.436, 2.415, -17.232], [-0.468, 7.439, -17.154], [-5.561, 8.348, -17.084], [-2.882, 5.651, -17.138], [2.218, 4.777, -17.113], [-2.955, 8.168, -16.599], [-9.006, 14.28, -16.57], [-0.352, 4.872, -16.514], [-6.45, 10.699, -16.394], [-8.782, 8.971, -15.162], [-11.163, 12.262, -15.123], [-2.32, 3.261, -14.988], [-5.264, 6.138, -14.933], [-4.431, 9.52, -14.85], [-7.95, 12.437, -14.936], [1.283, 3.415, -14.832], [-1.622, 6.632, -14.822], [-8.965, 14.271, -13.908], [-3.19, 7.879, -13.706], [-3.57, 11.053, -13.244], [-8.905, 11.244, -13.175], [-0.045, 2.483, -13.04], [1.955, 4.93, -12.951], [-0.295, 6.246, -12.883], [-6.279, 9.936, -12.696], [-10.307, 13.078, -12.101], [-3.833, 6.913, -11.603], [-7.288, 13.883, -11.72], [-4.144, 4.245, -11.422], [-0.342, 4.242, -11.395], [-3.827, 11.423, -11.021], [1.91, 4.041, -10.468], [-5.74, 7.95, -10.213], [-2.119, 7.906, -10.15], [-5.89, 11.873, -10.113], [-9.692, 12.12, -10.057], [-2.2, 3.999, -10.039], [1.991, 5.894, -8.691], [-2.017, 9.907, -8.594], [1.896, 2.094, -8.614], [-1.969, 5.993, -8.506], [-5.968, 9.891, -8.527], [-5.95, 14.014, -8.526], [-3.979, 10.008, -7.0], [-7.972, 9.99, -7.004], [0.047, 5.982, -7.016], [-4.023, 6.002, -7.018], [-8.034, 14.037, -7.065], [-0.06, 2.013, -7.033], [-8.004, 8.004, -5.714], [-8.004, 12.006, -5.714], [-4.002, 4.002, -5.714], [-4.002, 8.004, -5.714], [0.0, 0.0, -5.714], [0.0, 4.002, -5.714], [-6.003, 12.006, -4.406], [-10.005, 12.006, -4.406], [-2.001, 8.004, -4.406], [-6.003, 8.004, -4.406], [2.001, 4.002, -4.406], [-2.001, 4.002, -4.406], [-6.003, 10.005, -2.857], [-10.005, 10.005, -2.857], [-2.001, 6.003, -2.857], [-6.003, 6.003, -2.857], [-10.005, 14.007, -2.857], [-2.001, 2.001, -2.857], [-4.002, 10.005, -1.308], [-8.004, 10.005, -1.308], [0.0, 6.003, -1.308], [-4.002, 6.003, -1.308], [-8.004, 14.007, -1.308], [0.0, 2.001, -1.308], [-8.004, 8.004, 0.0], [-8.004, 12.006, 0.0], [-4.002, 4.002, 0.0], [-4.002, 8.004, 0.0], [0.0, 0.0, 0.0], [0.0, 4.002, 0.0], [-6.003, 12.006, 1.308], [-10.005, 12.006, 1.308], [-2.001, 8.004, 1.308], [-6.003, 8.004, 1.308], [2.001, 4.002, 1.308], [-2.001, 4.002, 1.308], [-6.003, 10.005, 2.857], [-10.005, 10.005, 2.857], [-2.001, 6.003, 2.857], [-6.003, 6.003, 2.857], [-10.005, 14.007, 2.857], [-2.001, 2.001, 2.857], [-4.002, 10.005, 4.406], [-8.004, 10.005, 4.406], [0.0, 6.003, 4.406], [-4.002, 6.003, 4.406], [-8.004, 14.007, 4.406], [0.0, 2.001, 4.406], [-8.004, 8.004, 5.714], [-8.004, 12.006, 5.714], [-4.002, 4.002, 5.714], [-4.002, 8.004, 5.714], [0.0, 0.0, 5.714], [0.0, 4.002, 5.714], [-5.996, 12.017, 7.002], [-9.999, 11.937, 7.036], [-1.98, 7.964, 7.024], [-5.998, 8.055, 7.056], [1.977, 4.029, 6.963], [-2.009, 4.033, 7.022], [1.977, 2.023, 8.446], [1.908, 6.009, 8.513], [-5.936, 5.981, 8.524], [-2.021, 5.993, 8.642], [-6.076, 10.101, 8.648], [-9.896, 9.924, 8.664], [-8.053, 13.981, 9.98], [-3.946, 10.062, 10.024], [-0.066, 1.94, 9.997], [-4.0, 6.014, 10.239], [0.016, 5.986, 10.242], [-7.972, 10.054, 10.388], [-11.419, 11.915, 11.174], [-4.632, 8.191, 11.305], [0.037, 3.825, 11.366], [-7.323, 7.854, 11.484], [-8.696, 12.241, 11.497], [-0.334, 8.055, 11.581], [2.944, 3.065, 13.051], [-3.103, 9.122, 13.179], [-5.634, 12.901, 13.197], [1.842, 5.952, 13.289], [0.717, 3.507, 13.64], [-7.792, 13.252, 13.696], [-4.195, 11.136, 13.743], [-1.108, 8.15, 13.833], [-7.165, 10.29, 13.857], [-1.966, 5.33, 14.035], [-5.138, 7.24, 14.339], [-10.674, 12.608, 14.18], [2.86, 3.2, 15.312], [-3.123, 9.278, 15.481], [-5.684, 12.746, 15.474], [0.381, 6.746, 15.65], [0.517, 4.172, 16.211], [-1.269, 1.746, 16.284], [-7.287, 7.864, 16.34], [-5.454, 10.189, 16.346], [-4.501, 5.146, 16.363], [-2.2, 6.986, 16.358], [-8.299, 12.836, 16.371], [-10.669, 10.959, 16.504], [-8.115, 10.292, 16.814], [-2.021, 4.329, 16.841], [-4.697, 7.746, 17.216], [1.289, 1.653, 17.011], [-2.654, 9.76, 18.596], [-6.024, 12.41, 18.598], [3.158, 3.675, 18.531], [-0.003, 6.49, 18.623], [-3.221, 5.97, 18.557], [-6.485, 9.149, 18.543], [-9.385, 11.936, 18.573], [-0.377, 3.084, 18.482], [-4.599, 7.805, 20.002], [-8.144, 10.297, 20.198], [1.353, 1.744, 20.076], [-2.069, 4.283, 20.201], [-2.231, 6.876, 20.893], [-5.56, 10.15, 20.911], [-8.239, 12.844, 20.855], [0.488, 4.211, 20.786], [-4.471, 5.244, 20.876], [-7.158, 7.916, 20.885], [-10.59, 11.187, 20.867], [-1.239, 1.835, 20.788], [-3.106, 9.305, 21.522], [-5.634, 12.753, 21.56], [2.854, 3.247, 21.539], [0.362, 6.802, 21.589], [-5.009, 7.403, 23.09], [-7.744, 10.644, 23.175], [0.918, 1.409, 23.08], [-1.684, 4.732, 23.158], [-1.37, 8.098, 23.158], [-4.361, 11.013, 23.137], [-7.371, 14.009, 23.113], [1.607, 5.002, 23.116]]}}, {"contact_face": "(10-10)", "contact_strains_percent": [6.8, -2.3], "area_angstrom2": 96.1, "formula": "Ga30In24Ir64La19P60", "electron_barrier_eV": 0.69, "hole_barrier_eV": 1.04, "interface_energy_J_per_m2": -0.69, "rough_electron_barriers_at_the_semiconductors_upper_and_lower_faces_from_the_field_in_its_middle_eV": [0.78, 0.61], "k_mesh": [4, 4, 1], "largest_force_eV_per_angstrom": 0.106, "relaxation_settled": true, "thickest_mixed_layer_angstrom": 2.8, "contact_atoms": 83, "contact_atoms_over_3.6_angstrom_from_the_semiconductors": 54, "structure_from_the_learned_potential": {"lattice_angstrom": [[4.002, 8.004, 0.0], [-8.004, 8.004, 0.0], [1.376, 2.51, 43.091]], "species": ["Ir", "Ir", "Ir", "Ir", "Ir", "Ir", "Ir", "Ir", "Ir", "Ir", "Ir", "Ir", "Ir", "Ir", "Ir", "Ir", "P", "La", "Ir", "La", "La", "Ir", "Ir", "La", "Ir", "P", "P", "P", "P", "La", "P", "Ga", "Ga", "Ga", "Ga", "Ga", "Ga", "P", "P", "P", "P", "P", "P", "In", "In", "In", "In", "In", "In", "P", "P", "P", "P", "P", "P", "Ga", "Ga", "Ga", "Ga", "Ga", "Ga", "P", "P", "P", "P", "P", "P", "In", "In", "In", "In", "In", "In", "P", "P", "P", "P", "P", "P", "Ga", "Ga", "Ga", "Ga", "Ga", "Ga", "P", "P", "P", "P", "P", "P", "In", "In", "In", "In", "In", "In", "P", "P", "P", "P", "P", "P", "Ga", "Ga", "Ga", "Ga", "Ga", "Ga", "P", "P", "P", "P", "P", "P", "In", "In", "In", "In", "In", "In", "P", "P", "P", "P", "P", "P", "Ga", "Ga", "Ga", "Ga", "Ga", "Ga", "Ir", "P", "P", "P", "P", "P", "La", "P", "La", "La", "La", "Ir", "La", "Ir", "Ir", "La", "Ir", "Ir", "Ir", "Ir", "Ir", "Ir", "Ir", "Ir", "Ir", "Ir", "Ir", "Ir", "Ir", "Ir", "Ir", "Ir", "La", "La", "La", "La", "Ir", "Ir", "Ir", "Ir", "Ir", "Ir", "Ir", "Ir", "Ir", "Ir", "Ir", "Ir", "Ir", "Ir", "Ir", "Ir", "Ir", "Ir", "Ir", "Ir", "La", "La", "La", "La", "Ir", "Ir", "Ir", "Ir"], "cartesian_positions_angstrom": [[-3.199, 7.967, -17.694], [-0.344, 1.963, -17.685], [-1.056, 11.878, -17.272], [1.7, 5.937, -17.142], [1.423, 8.61, -16.914], [-3.422, 10.608, -16.918], [-4.068, 15.397, -16.913], [-5.707, 6.382, -16.719], [-3.037, 5.452, -16.737], [-5.979, 11.345, -16.707], [-1.058, 9.318, -16.613], [-0.636, 4.43, -16.418], [-4.018, 13.008, -15.981], [-6.129, 8.805, -15.707], [0.989, 10.994, -15.697], [-0.155, 6.926, -15.629], [0.203, 2.462, -15.521], [-3.208, 8.076, -14.812], [-4.618, 10.723, -14.531], [-1.716, 11.745, -14.339], [2.578, 8.238, -14.379], [-6.15, 6.611, -14.12], [-2.248, 5.221, -14.163], [1.496, 4.77, -13.961], [-0.203, 9.037, -13.924], [-0.676, 6.712, -13.406], [1.026, 10.943, -13.379], [-4.211, 6.069, -12.887], [-3.892, 14.016, -12.754], [-6.384, 9.337, -12.759], [-3.568, 10.102, -12.56], [-0.881, 3.429, -12.331], [-0.098, 8.285, -11.584], [-4.05, 4.2, -11.392], [-3.852, 7.955, -11.381], [-3.927, 12.077, -11.242], [-4.129, 15.481, -10.99], [1.912, 4.003, -10.372], [-2.032, 3.999, -10.227], [1.814, 8.007, -10.11], [-1.914, 7.999, -10.074], [-1.947, 12.035, -10.01], [-5.976, 8.008, -10.043], [1.936, 5.885, -8.641], [-6.01, 10.141, -8.63], [-2.029, 2.052, -8.588], [-1.936, 5.943, -8.596], [-2.004, 10.006, -8.51], [-1.964, 14.006, -8.453], [0.006, 10.004, -7.001], [-3.93, 6.008, -7.01], [-4.038, 10.011, -7.029], [-4.054, 14.009, -7.047], [-0.002, 2.011, -7.062], [0.011, 5.982, -7.009], [-4.002, 4.002, -5.714], [-4.002, 8.004, -5.714], [-4.002, 12.006, -5.714], [0.0, 0.0, -5.714], [0.0, 4.002, -5.714], [0.0, 8.004, -5.714], [-2.001, 12.006, -4.406], [-6.003, 8.004, -4.406], [-6.003, 12.006, -4.406], [2.001, 8.004, -4.406], [-2.001, 4.002, -4.406], [-2.001, 8.004, -4.406], [-2.001, 10.005, -2.857], [-6.003, 6.003, -2.857], [-6.003, 10.005, -2.857], [2.001, 6.003, -2.857], [-2.001, 2.001, -2.857], [-2.001, 6.003, -2.857], [0.0, 10.005, -1.308], [-4.002, 6.003, -1.308], [-4.002, 10.005, -1.308], [-4.002, 14.007, -1.308], [0.0, 2.001, -1.308], [0.0, 6.003, -1.308], [-4.002, 4.002, 0.0], [-4.002, 8.004, 0.0], [-4.002, 12.006, 0.0], [0.0, 0.0, 0.0], [0.0, 4.002, 0.0], [0.0, 8.004, 0.0], [-2.001, 12.006, 1.308], [-6.003, 8.004, 1.308], [-6.003, 12.006, 1.308], [2.001, 8.004, 1.308], [-2.001, 4.002, 1.308], [-2.001, 8.004, 1.308], [-2.001, 10.005, 2.857], [-6.003, 6.003, 2.857], [-6.003, 10.005, 2.857], [2.001, 6.003, 2.857], [-2.001, 2.001, 2.857], [-2.001, 6.003, 2.857], [0.0, 10.005, 4.406], [-4.002, 6.003, 4.406], [-4.002, 10.005, 4.406], [-4.002, 14.007, 4.406], [0.0, 2.001, 4.406], [0.0, 6.003, 4.406], [-4.002, 4.002, 5.714], [-4.002, 8.004, 5.714], [-4.002, 12.006, 5.714], [0.0, 0.0, 5.714], [0.0, 4.002, 5.714], [0.0, 8.004, 5.714], [-1.983, 12.047, 7.015], [-6.005, 7.988, 7.036], [-6.013, 12.036, 7.031], [2.002, 7.943, 7.024], [-2.007, 4.015, 7.025], [-1.996, 7.956, 7.01], [-1.931, 9.999, 8.458], [-6.056, 10.02, 8.536], [-1.994, 5.991, 8.622], [-2.001, 1.972, 8.494], [-2.012, 14.015, 8.627], [1.986, 5.986, 8.669], [-3.949, 10.196, 9.936], [0.018, 9.839, 10.071], [-4.0, 6.014, 10.197], [-0.033, 5.974, 10.246], [-3.989, 13.988, 10.237], [-0.062, 2.002, 10.099], [-3.94, 8.348, 11.279], [0.043, 11.744, 11.383], [3.931, 8.036, 11.425], [-0.135, 3.952, 11.509], [-4.045, 11.972, 11.559], [0.002, 7.953, 11.595], [-6.073, 11.007, 12.646], [-6.0, 8.538, 12.661], [-1.927, 11.799, 12.86], [-2.04, 8.35, 12.911], [-2.095, 3.881, 12.902], [1.987, 7.961, 12.97], [-4.034, 6.15, 13.26], [1.611, 4.614, 14.096], [-0.222, 1.968, 14.434], [-3.301, 14.279, 14.496], [-4.177, 10.374, 14.776], [1.896, 6.666, 14.892], [0.195, 9.629, 14.88], [-1.38, 12.13, 15.034], [-2.593, 8.059, 15.126], [-1.196, 5.602, 15.352], [-4.353, 6.352, 16.182], [1.453, 4.266, 16.329], [3.0, 8.513, 16.697], [-2.135, 10.392, 16.861], [-6.562, 7.462, 16.949], [-3.621, 4.059, 17.154], [-0.981, 3.133, 17.298], [0.841, 6.819, 17.344], [-4.665, 13.905, 17.283], [-4.118, 8.676, 17.309], [-6.686, 9.923, 17.36], [-1.474, 8.044, 17.522], [-2.193, 12.9, 17.468], [-4.424, 11.359, 17.805], [0.786, 9.45, 17.813], [-1.405, 5.506, 18.354], [1.133, 4.535, 19.58], [3.326, 8.387, 19.568], [-1.885, 10.413, 19.754], [-4.175, 6.414, 19.297], [-2.558, 3.343, 19.459], [-0.125, 7.61, 19.643], [-5.324, 9.609, 19.549], [-3.535, 13.283, 19.62], [-1.631, 5.604, 20.938], [0.905, 9.392, 21.204], [-4.598, 11.53, 21.224], [-6.23, 7.372, 21.1], [-6.747, 9.874, 21.741], [-4.534, 14.112, 21.975], [-1.557, 8.062, 21.915], [-3.742, 3.856, 21.721], [-1.032, 3.186, 21.675], [0.727, 6.784, 21.959], [-4.134, 8.95, 21.771], [-2.247, 12.831, 21.874], [1.288, 4.382, 22.709], [2.924, 8.584, 22.536], [-1.826, 10.47, 22.806], [-3.688, 6.441, 22.343], [-4.335, 11.473, 24.249], [-6.331, 7.452, 24.084], [0.648, 9.435, 24.266], [-1.372, 5.555, 24.078], [0.01, 2.408, 24.019], [2.129, 6.659, 24.199], [-3.036, 8.396, 24.156], [-0.607, 12.619, 24.068]]}, "structure_relaxed_in_r2scan": {"lattice_angstrom": [[4.002, 8.004, 0.0], [-8.004, 8.004, 0.0], [1.398, 2.526, 43.22]], "species": ["Ir", "Ir", "Ir", "Ir", "Ir", "Ir", "Ir", "Ir", "Ir", "Ir", "Ir", "Ir", "Ir", "Ir", "Ir", "Ir", "P", "La", "Ir", "La", "La", "Ir", "Ir", "La", "Ir", "P", "P", "P", "P", "La", "P", "Ga", "Ga", "Ga", "Ga", "Ga", "Ga", "P", "P", "P", "P", "P", "P", "In", "In", "In", "In", "In", "In", "P", "P", "P", "P", "P", "P", "Ga", "Ga", "Ga", "Ga", "Ga", "Ga", "P", "P", "P", "P", "P", "P", "In", "In", "In", "In", "In", "In", "P", "P", "P", "P", "P", "P", "Ga", "Ga", "Ga", "Ga", "Ga", "Ga", "P", "P", "P", "P", "P", "P", "In", "In", "In", "In", "In", "In", "P", "P", "P", "P", "P", "P", "Ga", "Ga", "Ga", "Ga", "Ga", "Ga", "P", "P", "P", "P", "P", "P", "In", "In", "In", "In", "In", "In", "P", "P", "P", "P", "P", "P", "Ga", "Ga", "Ga", "Ga", "Ga", "Ga", "Ir", "P", "P", "P", "P", "P", "La", "P", "La", "La", "La", "Ir", "La", "Ir", "Ir", "La", "Ir", "Ir", "Ir", "Ir", "Ir", "Ir", "Ir", "Ir", "Ir", "Ir", "Ir", "Ir", "Ir", "Ir", "Ir", "Ir", "La", "La", "La", "La", "Ir", "Ir", "Ir", "Ir", "Ir", "Ir", "Ir", "Ir", "Ir", "Ir", "Ir", "Ir", "Ir", "Ir", "Ir", "Ir", "Ir", "Ir", "Ir", "Ir", "La", "La", "La", "La", "Ir", "Ir", "Ir", "Ir"], "cartesian_positions_angstrom": [[-3.147, 7.959, -17.766], [-0.286, 1.971, -17.708], [-1.026, 11.88, -17.289], [1.658, 5.908, -17.189], [1.463, 8.618, -16.997], [-3.397, 10.61, -16.898], [-4.057, 15.337, -16.955], [-5.608, 6.454, -16.768], [-3.019, 5.436, -16.776], [-6.023, 11.35, -16.684], [-1.042, 9.322, -16.71], [-0.646, 4.494, -16.451], [-4.094, 12.986, -16.058], [-6.31, 8.797, -15.708], [0.952, 10.957, -15.73], [-0.113, 6.986, -15.716], [0.097, 2.551, -15.523], [-3.269, 8.074, -14.895], [-4.655, 10.652, -14.543], [-1.762, 11.713, -14.366], [2.538, 8.294, -14.42], [-6.147, 6.601, -14.164], [-2.392, 5.226, -14.18], [1.519, 4.795, -13.94], [-0.239, 9.02, -13.95], [-0.744, 6.698, -13.543], [0.961, 10.939, -13.366], [-4.246, 6.073, -12.871], [-3.882, 14.04, -12.776], [-6.458, 9.35, -12.772], [-3.603, 10.113, -12.549], [-0.957, 3.612, -12.401], [-0.118, 8.261, -11.624], [-4.073, 4.174, -11.402], [-3.885, 7.966, -11.392], [-3.938, 12.082, -11.229], [-4.055, 15.348, -10.898], [1.891, 4.008, -10.366], [-2.049, 4.012, -10.228], [1.854, 8.013, -10.167], [-1.932, 7.984, -10.099], [-1.96, 12.021, -9.99], [-5.955, 7.986, -10.016], [1.937, 5.899, -8.656], [-6.014, 10.142, -8.631], [-2.026, 2.05, -8.618], [-1.936, 5.942, -8.604], [-2.003, 9.98, -8.519], [-1.954, 13.98, -8.429], [0.014, 10.0, -7.009], [-3.916, 6.006, -6.994], [-4.035, 10.008, -7.027], [-4.056, 14.008, -7.04], [-0.011, 2.013, -7.059], [0.016, 5.991, -7.012], [-4.002, 4.002, -5.714], [-4.002, 8.004, -5.714], [-4.002, 12.006, -5.714], [0.0, 0.0, -5.714], [0.0, 4.002, -5.714], [0.0, 8.004, -5.714], [-2.001, 12.006, -4.406], [-6.003, 8.004, -4.406], [-6.003, 12.006, -4.406], [2.001, 8.004, -4.406], [-2.001, 4.002, -4.406], [-2.001, 8.004, -4.406], [-2.001, 10.005, -2.857], [-6.003, 6.003, -2.857], [-6.003, 10.005, -2.857], [2.001, 6.003, -2.857], [-2.001, 2.001, -2.857], [-2.001, 6.003, -2.857], [0.0, 10.005, -1.308], [-4.002, 6.003, -1.308], [-4.002, 10.005, -1.308], [-4.002, 14.007, -1.308], [0.0, 2.001, -1.308], [0.0, 6.003, -1.308], [-4.002, 4.002, 0.0], [-4.002, 8.004, 0.0], [-4.002, 12.006, 0.0], [0.0, 0.0, 0.0], [0.0, 4.002, 0.0], [0.0, 8.004, 0.0], [-2.001, 12.006, 1.308], [-6.003, 8.004, 1.308], [-6.003, 12.006, 1.308], [2.001, 8.004, 1.308], [-2.001, 4.002, 1.308], [-2.001, 8.004, 1.308], [-2.001, 10.005, 2.857], [-6.003, 6.003, 2.857], [-6.003, 10.005, 2.857], [2.001, 6.003, 2.857], [-2.001, 2.001, 2.857], [-2.001, 6.003, 2.857], [0.0, 10.005, 4.406], [-4.002, 6.003, 4.406], [-4.002, 10.005, 4.406], [-4.002, 14.007, 4.406], [0.0, 2.001, 4.406], [0.0, 6.003, 4.406], [-4.002, 4.002, 5.714], [-4.002, 8.004, 5.714], [-4.002, 12.006, 5.714], [0.0, 0.0, 5.714], [0.0, 4.002, 5.714], [0.0, 8.004, 5.714], [-1.988, 12.056, 7.007], [-6.01, 7.987, 7.037], [-6.016, 12.048, 7.028], [2.0, 7.939, 7.024], [-2.008, 4.025, 7.019], [-1.996, 7.958, 7.008], [-1.932, 10.008, 8.456], [-6.068, 10.024, 8.533], [-1.982, 5.995, 8.632], [-2.011, 1.977, 8.488], [-2.021, 14.011, 8.644], [1.985, 5.987, 8.692], [-3.957, 10.189, 9.915], [0.012, 9.857, 10.059], [-3.999, 6.001, 10.184], [-0.031, 5.977, 10.267], [-3.996, 13.979, 10.262], [-0.072, 2.029, 10.081], [-3.941, 8.313, 11.238], [0.048, 11.761, 11.385], [3.931, 8.068, 11.409], [-0.177, 3.954, 11.549], [-3.998, 11.925, 11.583], [-0.002, 7.98, 11.594], [-6.087, 11.086, 12.665], [-5.995, 8.582, 12.62], [-1.892, 11.663, 12.873], [-2.051, 8.386, 12.92], [-2.111, 3.91, 12.922], [1.976, 8.069, 12.943], [-4.055, 6.192, 13.329], [1.482, 4.697, 14.064], [-0.188, 1.902, 14.416], [-3.416, 14.219, 14.412], [-4.262, 10.305, 14.764], [1.863, 6.72, 14.867], [0.206, 9.61, 14.946], [-1.419, 12.146, 15.014], [-2.577, 8.074, 15.13], [-1.252, 5.528, 15.474], [-4.306, 6.284, 16.245], [1.498, 4.311, 16.299], [2.979, 8.518, 16.692], [-2.201, 10.411, 16.862], [-6.564, 7.491, 16.78], [-3.848, 3.869, 17.244], [-1.011, 3.114, 17.37], [0.833, 6.836, 17.348], [-4.656, 13.977, 17.305], [-4.18, 8.722, 17.314], [-6.671, 9.942, 17.35], [-1.491, 8.059, 17.558], [-2.237, 12.957, 17.429], [-4.534, 11.409, 17.767], [0.886, 9.416, 17.922], [-1.307, 5.542, 18.477], [1.17, 4.547, 19.666], [3.415, 8.368, 19.596], [-1.911, 10.395, 19.757], [-4.209, 6.368, 19.305], [-2.506, 3.411, 19.491], [-0.076, 7.622, 19.671], [-5.274, 9.601, 19.588], [-3.531, 13.306, 19.642], [-1.676, 5.591, 21.007], [0.978, 9.413, 21.23], [-4.57, 11.549, 21.289], [-6.18, 7.4, 21.13], [-6.708, 9.916, 21.775], [-4.449, 14.105, 22.054], [-1.537, 8.072, 21.937], [-3.753, 3.883, 21.744], [-1.002, 3.168, 21.755], [0.779, 6.834, 22.021], [-4.109, 8.962, 21.822], [-2.22, 12.826, 21.885], [1.37, 4.398, 22.821], [2.962, 8.594, 22.566], [-1.794, 10.475, 22.876], [-3.644, 6.463, 22.403], [-4.233, 11.545, 24.355], [-6.227, 7.512, 24.123], [0.705, 9.461, 24.268], [-1.339, 5.551, 24.156], [0.103, 2.426, 24.097], [2.266, 6.617, 24.235], [-2.944, 8.422, 24.225], [-0.607, 12.602, 24.151]]}}], "notes_on_the_results": {"notes": ["in cells 1, 2 and 4 the two interfaces together are rich in the semiconductor's anions, as the search could choose among a face's endings and add atoms; a real contact with fewer to draw on could have another barrier", "the chemical potentials given are in the middle of the range that the two crystals allow; the search could add or remove atoms at those, as if from a reservoir, and the interface energy includes what that gained; had the two crystals been their only source, with pure elements left over, the same cells would give about −0.1 J/m², or less if those elements reacted in turn", "in all of its cells the two crystals have mixed, so the interface isn't abrupt: the barrier there is that of the mixed layer found, and not of the contact's own crystal and face, and the interface energy includes the heat of that reaction, as far as this thin cell and short search let it go"]}, "run_times": ["structure search with the learned potential PET-MAD, 4 runs (157 to 197 atoms): 641 to 1,094 s each on 16 vCPUs (AMD EPYC).", "r²SCAN relaxation in our DFT code, 4 runs (157 to 197 atoms): 658 to 828 s each on 16 vCPUs (AMD EPYC, Intel Xeon).", "r²SCAN single point in our DFT code (157 atoms): 1,013 s on 16 vCPUs (AMD EPYC).", "r²SCAN single point in our DFT code, 3 runs (165 to 197 atoms): 196 to 466 s each on 60 vCPUs (AMD EPYC)."]}